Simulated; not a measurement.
{"formula": "Au5InSb", "space_group": "P4/mmm", "property": "orbital make-up of the electronic states", "method": {"name": "r²SCAN, with Löwdin's projections of the states", "program": "our DFT code", "known_error": "In our tests on 61 crystals, our DFT code and VASP agreed within 0.05 eV on a centre and 1 point on a share nine times in ten, but another choice of orbitals often changes a share by 10 to 60% of itself, and typically moves a centre by 0.1 eV, or by 0.3 for an early metal's d and 0.7 for a metal's p."}, "notes": ["Our DFT code projects the states on free atoms' orbitals, made orthogonal by Löwdin's method, and our own script averages over energy, so counts and shares are approximate.", "A shell's centre is the mean energy of the middle 80% of its filled states, over all its element's atoms, and its marks are the means around their 10% and 90% points. Its count includes its share of the bonds, so a formally empty shell has one too.", "Energies are from the Fermi level, and states are counted down to −12 eV, or −17 for In 5s, In 5p, Sb 5s and Sb 5p. A shell may have gaps between its marks, so its centre is a mean and needn't be a level. Weight in a distant band can pull a mark far out, and the centre too.", "Densities of states are of both spins, and are converged to about 5%, except beside narrow peaks and in dips. Those at the Fermi level are averaged over about 0.1 eV, so beside a steep edge they take in its tail.", "The rest of the states lies in shells that aren't named, such as most elements' outer s, or in no orbital, as between the atoms. Most metals' empty p shells aren't projected on, so their neighbours' counts and shares take in part of that weight.", "These states are calculated without spin–orbit coupling, which would split Au 5d, In 5p and Sb 5p."], "values": {"filled_shells": {"Au 5d": {"electrons_per_atom": 9.7, "centre_eV": -4.66, "lower_mark_eV": -6.3, "upper_mark_eV": -3.0}, "In 5s": {"electrons_per_atom": 1.4, "centre_eV": -6.16, "lower_mark_eV": -9.1, "upper_mark_eV": -0.9}, "In 5p": {"electrons_per_atom": 2.4, "centre_eV": -4.32, "lower_mark_eV": -7.6, "upper_mark_eV": -0.6}, "Sb 5s": {"electrons_per_atom": 1.8, "centre_eV": -9.43, "lower_mark_eV": -11.2, "upper_mark_eV": -2.2}, "Sb 5p": {"electrons_per_atom": 3.5, "centre_eV": -3.77, "lower_mark_eV": -6.9, "upper_mark_eV": -0.6}}, "states_at_the_fermi_level_per_eV_per_atom": 0.32, "mean_states_per_eV_per_atom_in_ranges_from_the_fermi_level": {"−1.5 to 0 eV": 0.39, "−0.3 to 0 eV": 0.31, "0 to 0.3 eV": 0.31, "0 to 1.5 eV": 0.35}, "shares_at_the_fermi_level_percent": {"Sb 5p": 26, "Au 5d": 21, "In 5p": 15, "In 5s": 6, "Sb 5s": 2, "the rest": 28}, "states_at_the_fermi_level_per_eV_per_atom_of_its_element": {"Au 5d": 0.095, "In 5s": 0.14, "In 5p": 0.34, "Sb 5s": 0.042, "Sb 5p": 0.58}}, "structure": {"cell": {"a": 4.138, "c": 8.304}, "sites": [["Au", "1a", 0, 0, 0], ["Au", "4i", 0, 0.5, 0.2573], ["In", "1c", 0.5, 0.5, 0], ["Sb", "1b", 0, 0, 0.5]], "relaxed_in": "r²SCAN", "starting_structure": "a calculated one from the Alexandria database"}, "ground_state": {"method": "r²SCAN", "program": "our DFT code", "energy_above_hull_meV_per_atom": 70, "magnetic_order": "none"}, "notes_on_the_results": {"notes": ["Within 1.5 eV of the Fermi level the density of states, per eV and atom and averaged over about 0.1 eV, is highest (0.49) at −1.10 eV. Within 1.5 eV of the Fermi level it is lowest (0.29) at the lower end of that range."]}, "run_times": {"this_property": ["Our DFT code, r²SCAN single point with density of states (7 atoms, 405 k-points, 2,048-point k-mesh for the density of states): 39 s on 4 vCPUs (AMD EPYC)."]}}